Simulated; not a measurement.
{"formula": "Mn2Se3", "space_group": "C2/m", "property": "electric field gradients and quadrupole couplings", "method": {"name": "r²SCAN", "program": "dft", "known_error": "In our tests on 74 crystals, none a known magnet or with a U, 83 quadrupole couplings lay typically 10% from the measured ones, but small ones can be far off, and in four salts with nearly degenerate d orbitals Fe's Mössbauer splittings were mostly 1.6 to 3 times too large."}, "notes": ["The gradients are for atoms at rest. Vzz is the tensor's principal value of largest size. A coupling is the size of eQVzz/h, for the isotope's tabulated quadrupole moment Q (Stone, IAEA, INDC(NDS)-0833, 2021). A site's number counts its element's sites in the structure's order.", "The gradients are those of the magnetic state, whose order, uneven filling of the orbitals or slight distortion can give a site a gradient or an asymmetry that the structure's symmetry forbids. Where it makes a site's atoms differ, the largest is given. An NQR line leaves out the hyperfine field of that order, which would split it.", "The remaining notes are on the crystal's structure and ground state.", "Without a U, r²SCAN can turn an insulating sulfide or selenide with moments into a metal, as r²SCAN did GaV₄S₈ in our tests, though most such metals had no gap in HSE06 either.", "r²SCAN can give a metal moments that are too large, or that the real one lacks, and can choose the wrong order.", "r²SCAN's large moments on Mn made several metals' volumes over 5% too large in our tests."], "caution": "Some of these results are doubtful; see the notes after them.", "values": {"sites": {"Mn1": {"Vzz_1e21_V_per_m2": 3.52, "asymmetry": 0.02, "Vzz_axis": "towards a neighbouring Se", "isotope": "55Mn", "quadrupole_coupling_size_MHz": 28.1, "highest_NQR_line_MHz": 8.42}, "Mn2": {"Vzz_1e21_V_per_m2": -1.58, "asymmetry": 0.03, "Vzz_axis": "towards a neighbouring Se", "isotope": "55Mn", "quadrupole_coupling_size_MHz": 12.6, "highest_NQR_line_MHz": 3.79}, "Mn3": {"Vzz_1e21_V_per_m2": -1.19, "asymmetry": 0.27, "Vzz_axis": "towards a neighbouring Se", "isotope": "55Mn", "quadrupole_coupling_size_MHz": 9.46, "highest_NQR_line_MHz": 2.8}, "Se1": {"Vzz_1e21_V_per_m2": 4.23, "asymmetry": 0.29}, "Se2": {"Vzz_1e21_V_per_m2": 5.04, "asymmetry": 0.89}}}, "structure": {"cell": {"a": 6.409, "b": 11.076, "c": 6.491, "beta": 110.16}, "sites": [["Mn", "2a", 0, 0, 0], ["Mn", "2d", 0, 0.5, 0.5], ["Mn", "4g", 0, 0.3404, 0], ["Se", "4i", 0.2589, 0, 0.7425], ["Se", "8j", 0.2502, 0.3384, 0.7721]], "relaxed_in": "r²SCAN", "starting_structure": "a calculated one from the Alexandria database"}, "ground_state": {"method": "r²SCAN", "program": "dft", "energy_above_hull_meV_per_atom": 6, "magnetic_order": "ferromagnetic"}, "notes_on_the_results": {"notes": ["By Löwdin's projections, Mn1's d orbitals hold 5.35 electrons, and dxy + dx²−y² − (dxz + dyz)/2 − dz² is −0.03, with z along the axis of Vzz; Mn2's d orbitals hold 5.33 electrons, and dxy + dx²−y² − (dxz + dyz)/2 − dz² is 0.00, with z along the axis of Vzz; Mn3's d orbitals hold 5.36 electrons, and dxy + dx²−y² − (dxz + dyz)/2 − dz² is +0.02, with z along the axis of Vzz. These counts move charge from anions to cations, so they compare only between sites with like neighbours, and to about 0.03 electron. A positive imbalance makes Vzz more positive, but uneven p orbitals, which aren't counted, often outweigh it.", "At Se1 and Se2, a coarser mesh of k-points may change the gradient by up to a quarter, or by 0.04 × 10²¹ V/m² where it is small.", "Where the asymmetry is near 1, Vzz's sign and axis say little."]}, "run_times": {"this_property": ["r²SCAN single point with electric field gradients, 2 runs (10 atoms, spin-polarised): 2.0 min (864 k-points) and 3.2 min (2,028 k-points) on 16 vCPUs (AMD EPYC).", "r²SCAN single point (10 atoms, 448 k-points, spin-polarised): 64 s on 16 vCPUs (AMD EPYC).", "Together these used 1.7 vCPU-hours."]}}